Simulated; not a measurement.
{"formula": "Cd2SnS4", "space_group": "I-4", "property": "refractive index and optical absorption", "method": {"name": "r²SCAN+rVV10 by independent particles, moved to HSE06's gap, without excitons, local fields, phonons or spin–orbit coupling", "program": "dft", "known_error": "In our tests on 54 crystals with direct gaps over 1.2 eV, it missed the refractive index measured below the gap by 3% on average, while Abbe numbers were about a quarter too high, and absorption near the edge was often only half the measured."}, "notes": ["The onsets share the error of HSE06's gap. In our tests on 150 semiconductors to which it gave 1 to 4 eV, HSE06 missed the measured gap by 0.3 eV on average, and was up to about 1 eV too narrow in ionic ones.", "The remaining notes are on the crystal's structure and ground state.", "The gap in r²SCAN+rVV10 is typically 20 to 30% too narrow, by our tests."], "structure": {"cell": {"a": 5.589, "c": 11.254}, "sites": [["Cd", "2a", 0, 0, 0], ["Cd", "2c", 0, 0.5, 0.25], ["Sn", "2b", 0, 0, 0.5], ["S", "8g", 0.2153, 0.2626, 0.6319]], "relaxed_in": "r²SCAN+rVV10", "starting_structure": "a calculated one from the Open Quantum Materials Database"}, "values": {"refractive_index_at_long_wavelengths": 2.38, "electronic_permittivity": 5.65, "refractive_index_at_589_nm": 2.55, "refractive_index_at_589_nm_by_polarisation": {"across c": 2.55, "along c": 2.56}, "birefringence_at_long_wavelengths": 0.017, "birefringence_at_589_nm": 0.016, "abbe_number": null, "onset_of_direct_absorption_at_1_per_μm_eV": 2.43, "onset_above_band_gap_eV": 0.04, "onset_of_direct_absorption_at_10_per_μm_eV": 3.38, "direct_absorption_at_589_nm_per_μm": 0, "efficiency_of_an_ideal_solar_cell_0.5_μm_thick_by_direct_absorption_percent": 13.5}, "ground_state": {"method": "r²SCAN+rVV10", "program": "dft", "energy_above_hull_meV_per_atom": 40, "magnetic_order": "none"}, "notes_on_the_results": {"notes": ["Every transition is moved up by 0.62 eV, which makes the least direct gap 2.40 eV, as in HSE06. That is also its band gap.", "The transition across r²SCAN+rVV10's least direct gap, at Γ, is allowed: its Kane energy 2|p|²/m is 4.60 eV, as a mean over polarisations (6.9 across c and 0.00 along c). That is summed over the 2 transitions within about 0.03 eV of the lowest. Another strong transition lies only 0.10 eV higher, and isn't counted.", "Some polarisation reaches 1 per μm at 2.42 eV, and at 2.50 eV all of them do, a spread of 0.09 eV. By axis, it is first reached at 2.42 eV across c and 2.50 eV along c.", "Up to 9 eV, the mean ε₂, smoothed by 0.1 eV, has peaks of 3.3 at 4.0 eV, 8.6 at 6.0 eV and 8.1 at 7.5 eV.", "The mean index rises by 0.2159 from 656 to 486 nm, for an Abbe number of 7.2, which doesn't count, since the crystal absorbs at or near those wavelengths.", "Sunlight (AM1.5G) offers 7.5 mA/cm² above the band gap of 2.40 eV, of which a film 500 nm thick on a mirror, with no reflection at its front, absorbs 7.0. With only the radiative loss of a perfect absorber with that gap, a film's efficiency would be 13.5%."]}, "run_times": {"this_property": ["HSE06 single point (7 atoms, 4×4×4 k-mesh): 8 s on 16 vCPUs (Intel Xeon).", "r²SCAN+rVV10 single point with independent-particle optics (7 atoms, 5×5×5 k-mesh, 72 bands, k·p interpolation between the k-points): 32 s on 4 vCPUs (Intel Xeon).", "r²SCAN+rVV10 single point with independent-particle optics (7 atoms, 5×5×5 k-mesh, 1 k-point for the optics, 13 empty bands): 28 s on 4 vCPUs (Intel Xeon).", "Together these used 6.1 vCPU-minutes."]}}